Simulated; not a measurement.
{"formula": "NdPmO2Se", "space_group": "P3m1", "property": "relaxed structure and formation energy", "method": {"name": "r²SCAN", "program": "our DFT code", "known_error": "On compounds of trivalent lanthanides with 4f in the core in our tests, it missed measured volumes by 1.5% and five formation enthalpies by 0.1 eV per atom on average. Its competing phases and elements may have used any of our builds. Put on one zero, their energies agreed within 0.13 meV per atom in nine of ten, but about one magnetic run in fifty ended in another state."}, "notes": ["A learned potential took the relaxation's first steps, and DFT finished it. No distortion of lower symmetry was looked for, except any that an order of spins or orbitals brings, so the crystal may be unstable against one.", "The hull is built from a list of measured and predicted phases of these elements, in the same method. Most of those were relaxed by a learned potential and then loosely by DFT, which in a few left the potential's cell as it was.", "The density takes Pm's mass number as 145.", "A label such as O1 counts that element's sites, in the structure's order.", "Our list of phases has no other structure of this formula, so none was compared.", "Nd and Pm are calculated as trivalent, with their 4f electrons held in the core, so those moments and levels are left out. Their PAW files are pslibrary's, regenerated with an added f projector that was set by agreement with VASP.", "Holding 4f in the core leaves false steps in formation energy from one lanthanide to the next. In our tests against measurement, and relative to La₂O₃, the sesquioxides in plain r²SCAN are bound too weakly by 0.4 eV for each Pr, 0.25 for Nd and 0.1 for Sm, and too strongly by up to 0.1 for Tb to Er and 0.2 for Tm. Gd's and Lu's, with 4f in the valence, are 0.15 and 0.2 too weak on that scale. The steps are smaller in alloys. The energy above the hull mostly cancels these steps. A frozen 4f shell overstates the lanthanides' contraction. In our r²SCAN tests against measured cells, insulators' volumes were typically 2% too large with Pr or Nd and 1 to 2% too small with Dy to Tm, against 0.5% too large with Y, La or Lu.", "Promethium has no stable isotope, so this crystal is radioactive.", "The gap in r²SCAN is usually too narrow, but the 4f levels that are left out, above all Pr's and Tb's, can really lie inside a wide gap, and make the real one narrower still."], "values": {"formation_energy_eV_per_atom": -3.32, "energy_above_hull_meV_per_atom": 1, "band_gap_eV": 2.51, "gap_is_direct": false, "least_direct_gap_eV": 3.08, "density_g_per_cm3": 6.88, "volume_Å3_per_atom": 19.31, "magnetic_order_without_4f_moments": "none", "dimensions_of_bonding": 3, "is_polar": true, "nearest_neighbours_Å": {"Pm–O": 2.35, "Nd–O": 2.38, "Pm–Se": 3.06}, "neighbours": {"Nd": "4 O at 2.38 Å and 3 Se at 3.07 Å", "Pm": "4 O (1 at 2.35 and 3 at 2.38 Å) and 3 Se at 3.06 Å", "O1": "1 Nd at 2.38 Å and 3 Pm at 2.38 Å", "O2": "1 Pm at 2.35 Å and 3 Nd at 2.38 Å", "Se": "3 Pm at 3.06 Å and 3 Nd at 3.07 Å"}, "shortest_distances_of_other_pairs_Å": {"Nd–Pm": 3.75, "Nd–Nd": 3.99, "Pm–Pm": 3.99}, "lowest_mixture_of_other_formulas": [{"formula": "Nd2O2Se", "space_group": "P-3m1", "share_of_atoms": 0.5, "formation_energy_eV_per_atom": -3.303, "structure_is_from": "the Materials Project"}, {"formula": "Pm2O2Se", "space_group": "P-3m1", "share_of_atoms": 0.5, "formation_energy_eV_per_atom": -3.338, "structure_is_by_analogy": true}], "energy_above_that_mixture_meV_per_atom": 1}, "structure": {"cell": {"a": 3.987, "c": 7.015}, "sites": [["Nd", "1a", 0, 0, 0], ["Pm", "1b", "1/3", "2/3", 0.4225], ["O", "1a", 0, 0, 0.3386], ["O", "1b", "1/3", "2/3", 0.0877], ["Se", "1c", "2/3", "1/3", 0.7098]], "relaxed_in": "r²SCAN", "before_relaxation": {"source": "a calculated one from the Open Quantum Materials Database", "space_group": "P3m1", "cell": {"a": 3.97, "c": 6.97}, "sites": [["Nd", "1a", 0, 0, 0], ["Pm", "1b", "1/3", "2/3", 0.4241], ["O", "1a", 0, 0, 0.3404], ["O", "1b", "1/3", "2/3", 0.0877], ["Se", "1c", "2/3", "1/3", 0.7106]]}}, "notes_on_the_results": {"notes": ["Through its 4 O and 3 Se, Nd shares edges with 6 Nd and 6 Pm, and corners with 3 Pm. Through its 4 O and 3 Se, Pm shares edges with 6 Nd and 6 Pm, and corners with 3 Nd.", "The formation energy is relative to double hcp Nd, double hcp Pm, O₂ molecules and trigonal Se.", "No moments survive from a start with parallel spins.", "The band gap is indirect, from A to K. The least direct gap lies at Γ."]}, "run_times": {"relaxation_and_ground_state": ["The learned potential PET-OMat, first guess at the structure, which DFT may not use (5 atoms): 12 s on 4 vCPUs (AMD EPYC).", "Our DFT code, r²SCAN single point, 2 runs (5 atoms): 9 s (144 k-points, spin-polarised) and 20 s (450 k-points) on 4 vCPUs (Intel Xeon).", "Our DFT code, r²SCAN relaxation (5 atoms, 144 k-points, 6 steps): 8 s on 4 vCPUs (Intel Xeon).", "Our DFT code, r²SCAN single point with band energies, 2 runs (5 atoms, 144 k-points): 8 s (bands at 11 k-points) and 14 s (bands at 77 k-points) on 4 vCPUs (Intel Xeon).", "Together these used 4.7 vCPU-minutes."]}}